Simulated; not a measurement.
{"formula": "CaLuAl3O7", "space_group": "P2_1", "property": "spin–orbit splittings at the band edges", "method": {"name": "r²SCAN with spin–orbit coupling", "program": "dft", "known_error": "In our tests on 11 semiconductors with no atom heavier than tellurium, r²SCAN's split-off energies were typically 5% under the measured ones (in Carrier and Wei, arXiv:cond-mat/0403409), while its gaps are usually too narrow, and its spin splittings have had only one test against measurement (Sakano et al., arXiv:1205.3005)."}, "notes": ["The bands, and so the gap, were made self-consistent with spin–orbit coupling, with no atom moved.", "r²SCAN puts lutetium's filled 4f level too high, so it may form the valence top here or mix into it, where a real crystal's doesn't.", "Coordinates of k are in the reciprocal axes of the conventional cell.", "The remaining notes are on the crystal's structure and ground state.", "The gap in r²SCAN is typically 20 to 30% too narrow, by our tests."], "values": {"r²SCAN_gap_without_the_coupling_eV": 4.77, "r²SCAN_gap_with_the_coupling_eV": 4.75, "valence_top_at": "zone-boundary point k = (0.5, 0, 0)", "conduction_bottom_at": "Γ", "valence_spin_splitting_meV": 0, "valence_spin_splitting_coefficient_α_eV_Å": "under 0.05", "conduction_spin_splitting_meV": 0, "conduction_spin_splitting_coefficient_α_eV_Å": "under 0.05"}, "structure": {"cell": {"a": 5.01, "b": 7.655, "c": 7.655, "beta": 91.04}, "sites": [["Ca", "2a", 0.0226, 0, 0.086], ["Lu", "2a", 0.0082, 0.3269, 0.4024], ["Al", "2a", 0.4534, 0.5156, 0.5985], ["Al", "2a", 0.461, 0.8052, 0.8865], ["Al", "2a", 0.4963, 0.1615, 0.742], ["O", "2a", 0.1957, 0.3003, 0.1316], ["O", "2a", 0.2017, 0.0132, 0.4082], ["O", "2a", 0.2754, 0.5747, 0.4058], ["O", "2a", 0.2901, 0.9954, 0.8191], ["O", "2a", 0.298, 0.3133, 0.6291], ["O", "2a", 0.3035, 0.6548, 0.7473], ["O", "2a", 0.3287, 0.7663, 0.091]], "relaxed_in": "r²SCAN", "starting_structure": "a guess, made by putting other elements into another crystal's structure, and relaxing or resizing it with learned potentials"}, "ground_state": {"method": "r²SCAN", "program": "dft", "energy_above_hull_meV_per_atom": 48, "magnetic_order": "none"}, "notes_on_the_results": {"notes": ["Without the coupling, neither edge is a threefold level that lies clear of the other bands, so no split-off energy is given.", "Spins at the valence edge: the band's two branches lie within 1 meV of each other. Near the zone-boundary point k = (0.5, 0, 0) they have no splitting that is linear in k, or one with a coefficient under 0.05 eV Å. The fit gives about 0.016, which is too small to be resolved here.", "Spins at the conduction edge: the band's two branches lie within 1 meV of each other. Near Γ they have no splitting that is linear in k, or one with a coefficient under 0.05 eV Å. The fit gives about 0.014, which is too small to be resolved here."]}, "run_times": {"this_property": ["r²SCAN+SOC single point with band energies (24 atoms, 45 k-points, with a search for the band edges over many further k-points): 87 s on 16 vCPUs (Intel Xeon)."]}}